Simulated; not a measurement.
{"formula": "BaTm2CuO5", "space_group": "Pnma", "property": "relaxed structure and ground state", "method": {"name": "PBE0", "program": "our DFT code", "in_general": "The crystal is relaxed with density functional theory in our DFT code, a plane-wave PAW code, using PBE0, a hybrid functional with a quarter of exact exchange, with spin. DFT starts from a learned potential's guess (PET-MAD or PET-OMat) where that lies near the starting structure, and from the starting structure too where the guess goes far. A few collinear magnetic orders are tried wherever a moment survives, and the relaxation keeps the starting symmetry unless such an order lowers it. All this is at 0 K, for perfectly ordered crystals, without zero-point energy, spin–orbit coupling, a Hubbard U or long-range dispersion forces. Here r²SCAN relaxes each crystal first and searches its magnetic orders. PBE0 then relaxes it again on a coarser k-mesh, and its energy is corrected to the usual mesh by the change that r²SCAN shows between the two. In HSE06, where we tested it, that leaves an error of about 2 meV per atom in an insulator, and up to 20 in a metal. Where both functionals give a crystal no moments and a gap of over 0.15 eV, and r²SCAN shows that the coarser mesh displaces its structure, that is corrected in the same way.", "caveats": ["Tm's empty 4f level may really lie below the conduction band, and narrow the gap.", "Holding 4f in the core can leave false steps in formation energy against La and Lu, which keep it in the valence. We haven't measured them in PBE0. A frozen 4f shell overstates the lanthanides' contraction. In our r²SCAN tests against measured cells, insulators' volumes were typically 2% too large with Pr or Nd and 1 to 2% too small with Dy to Tm, against 0.5% too large with Y, La or Lu.", "Our PAW files hold the 4f electrons of Tm in the core, as those of a trivalent ion, so its 4f moments and levels are left out unless a method treats that shell by name."]}, "notes": ["Tm is calculated as trivalent, with its 4f electrons held in the core, so their moment and levels are left out. Its PAW file is pslibrary's, regenerated by Quantum ESPRESSO 7.5's atomic code with an added f projector that was set by agreement with VASP."], "structure": {"cell": {"a": 12.004, "b": 5.589, "c": 7.055}, "sites": [["Ba", "4c", 0.0959, 0.25, 0.0699], ["Tm", "4c", 0.2123, 0.25, 0.6161], ["Tm", "4c", 0.4263, 0.25, 0.897], ["Cu", "4c", 0.3398, 0.25, 0.2853], ["O", "4c", 0.3991, 0.25, 0.5849], ["O", "8d", 0.0683, 0.5048, 0.6615], ["O", "8d", 0.2278, 0.0029, 0.3582]], "relaxed_in": "PBE0", "starting_structure": "a calculated one from the Materials Project", "before_relaxation": {"space_group": "Pnma", "cell": {"a": 12.129, "b": 5.649, "c": 7.139}, "sites": [["Ba", "4c", 0.0961, 0.25, 0.0691], ["Tm", "4c", 0.213, 0.25, 0.6134], ["Tm", "4c", 0.4261, 0.25, 0.8972], ["Cu", "4c", 0.3392, 0.25, 0.2818], ["O", "4c", 0.3989, 0.25, 0.5869], ["O", "8d", 0.0682, 0.5034, 0.6592], ["O", "8d", 0.2277, 0.0021, 0.3574]]}}, "values": {"volume_Å3_per_atom": 13.15, "density_g_per_cm3": 8.68, "band_gap_eV": 4.56, "least_direct_gap_eV": 4.56, "magnetic_order_without_4f_moments": "antiferromagnetic", "net_spin_moment_without_4f_moments_μB_per_formula_unit": 0.0, "largest_atomic_spin_moment_without_4f_moments_μB": 0.71}, "notes_on_the_results": {"notes": ["Relaxed BaTm₂CuO₅: space group Pnma, 36 atoms in the primitive cell, 13.15 Å³ per atom, 8.68 g/cm³", "Neighbours: Ba has 11 O at 2.60 to 3.23 Å and 2 Cu at 3.24 and 3.30 Å. Tm1 has 7 O at 2.25 to 2.33 Å. Tm2 has 7 O at 2.23 to 2.34 Å and 1 Cu at 2.93 Å. Cu has 5 O (2 at 1.96, 2 at 1.99 and 1 at 2.23 Å) and 2 Tm at 2.79 and 2.93 Å [CuO₅ square pyramid]. O1 has 2 Tm at 2.23 and 2.25 Å, 1 Cu at 2.23 Å and 3 Ba (1 at 2.60 and 2 at 2.80 Å). O2 and O3 have 1 Cu at 1.96 to 1.99 Å, 3 Tm at 2.26 to 2.34 Å and 2 Ba at 2.92 to 3.23 Å. The shortest Tm–Tm distance is 3.25 Å, Ba–Tm 3.49 Å and Ba–Ba 3.75 Å.", "Formation energy: −2.904 eV per atom, from bcc Ba (space group Im-3m), hcp Tm (space group P6_3/mmc, with weak antiferromagnetic 5d moments in PBE0), fcc Cu (space group Fm-3m) and O₂ molecules.", "Holding 4f in the core can leave false steps in formation energy against La and Lu, which keep it in the valence. We haven't measured them in PBE0. A frozen 4f shell overstates the lanthanides' contraction. In our r²SCAN tests against measured cells, insulators' volumes were typically 2% too large with Pr or Nd and 1 to 2% too small with Dy to Tm, against 0.5% too large with Y, La or Lu. Tm's empty 4f level may really lie below the conduction band, and narrow the gap.", "Magnetism: antiferromagnetic, with no net moment. Spins are opposed in half of the Cu–Cu pairs at 4.99 Å and in all at 5.59 Å. The spins form alternating (011) layers, 4.4 Å apart. The moments within atomic spheres, whose radii are about 0.4 of each atom's shortest bond and so grow with it, are Cu ±0.71, O2 ±0.07, O3 ±0.07 μB. Tm's 4f moment is left out, since its 4f electrons are held in the core. r²SCAN searched the magnetic orders from 14 collinear starts, and its best with opposed spins was then relaxed in PBE0, as were parallel spins. In PBE0 it lies 7.1 meV per Cu below them. The hybrid's coarser k-mesh shifts r²SCAN's own difference between the two by 8 meV per Cu, and may shift the hybrid's by much of that. So that difference isn't given as the energy between orders. In r²SCAN itself, the best order with opposed spins lies 11.0 meV per Cu below parallel spins.", "r²SCAN had relaxed the crystal to 13.14 Å³ per atom.", "Band gap (PBE0): 4.56 eV, direct. That is in the zone of the magnetic cell, which is twice as large as the crystal's primitive cell and folds its bands. On this structure r²SCAN's gap is 1.60 eV, and direct."]}, "run_times": {"this_calculation": ["The learned potential PET-OMat, first guess at the structure, which DFT may not use (36 atoms): 10 s on 4 vCPUs (AMD EPYC).", "Our DFT code, r²SCAN single point, 24 runs (spin-polarised): from 9 s (36 atoms, 24 k-points, light settings) to 2.3 min (72 atoms, 48 k-points) on 16 vCPUs, summing to 15 min.", "Our DFT code, r²SCAN single point, 2 runs (36 atoms): 14 s (24 k-points, light settings) and 21 s (6 k-points, spin-polarised) on 4 vCPUs (AMD EPYC).", "Our DFT code, r²SCAN relaxation (36 atoms, 48 k-points, spin-polarised, 5 steps): 39 s on 16 vCPUs (Intel Xeon).", "Our DFT code, PBE0 single point, 2 runs (72 atoms, 3 k-points, spin-polarised): 5.7 to 7.8 min each on 32 vCPUs.", "Our DFT code, PBE0 single point, 2 runs (36 atoms, 6 k-points, spin-polarised): 2.9 to 3.1 min each on 16 vCPUs (AMD EPYC).", "Our DFT code, PBEsol+U single point, 2 runs (72 atoms, 4 k-points, spin-polarised): 25 to 29 s each on 16 vCPUs (AMD EPYC).", "Our DFT code, PBEsol+U single point, 2 runs (36 atoms, 8 k-points, spin-polarised): 27 to 32 s each on 4 vCPUs (AMD EPYC).", "Our DFT code, PBEsol+U search for the lowest filling of the orbitals, 2 runs (spin-polarised, light settings): 23 s (36 atoms, 8 k-points) and 52 s (72 atoms, 4 k-points) on 4 vCPUs (AMD EPYC).", "Our DFT code, PBE0 relaxation (72 atoms, 3 k-points, spin-polarised, 7 steps): 50 min on 32 vCPUs (Intel Xeon).", "Our DFT code, PBE0 relaxation (36 atoms, 6 k-points, spin-polarised, 6 steps): 12 min on 16 vCPUs (AMD EPYC).", "Our DFT code, r²SCAN single point with band energies, 3 runs (72 atoms, 48 k-points, spin-polarised): from 2.9 min (bands at 24 k-points) to 6.4 min (bands at 55 k-points) on 16 vCPUs (AMD EPYC), summing to 14 min.", "Our DFT code, PBE0 single point with band energies (72 atoms, 4 k-points, bands at 3 k-points, spin-polarised): 14 min on 32 vCPUs (AMD EPYC).", "Together these used 55 vCPU-hours."]}}